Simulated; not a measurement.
{"formula": "BaCa4Co2N4", "space_group": "P4/ncc", "property": "effective masses", "method": {"name": "r²SCAN without spin–orbit coupling or phonons, as the bare bands' conductivity masses, averaged over each edge's carriers at 300 K", "program": "The DFT code and BoltzTraP2 26.3.1", "known_error": "We have no test on magnets or on bands as narrow as its holes', whose masses depend strongly on the functional, and whose real carriers often hop as small polarons."}, "notes": ["A carrier's mass is the harmonic mean over directions.", "The distance to the next band is the least at one k-point, among the states within 0.1 eV of the edge.", "The moments are held in their order, which a real crystal may have lost at 300 K. Another order, even of nearly the same energy, can halve or double a heavy mass.", "Values are capped at 50 mₑ. A heavier mass is only rough, and the interpolation's noise can make it far too light.", "The remaining notes are on the crystal's structure and ground state.", "r²SCAN can choose the wrong magnetic order, or give one to a crystal that really has none."], "caution": "Some of these results are doubtful; see the notes after them.", "structure": {"origin_choice": 2, "cell": {"a": 8.317, "c": 12.102}, "sites": [["Ba", "4c", 0.25, 0.25, 0.156], ["Ca", "16g", 0.0844, 0.6302, 0.0944], ["Co", "8f", 0.0931, 0.9069, 0.25], ["N", "16g", 0.069, 0.6257, 0.8951]], "relaxed_in": "r²SCAN", "starting_structure": "a measured one from the Crystallography Open Database"}, "values": {"electron_mass_mₑ": 2.0, "electron_masses_by_direction_mₑ": {"in the ab plane": 2.1, "along c": 1.9}, "electron_density_of_states_mass_mₑ": 2.6, "effective_density_of_conduction_states_at_300_K_per_cm3": 1.1e+20, "distance_to_the_next_conduction_band_of_its_spin_eV": 0.0, "hole_mass_mₑ": 32, "hole_masses_by_direction_mₑ": {"in the ab plane": 22, "along c": "over 50"}, "hole_density_of_states_mass_mₑ": 14, "effective_density_of_valence_states_at_300_K_per_cm3": 1.3e+21, "distance_to_the_next_valence_band_of_its_spin_eV": 0.0}, "ground_state": {"method": "r²SCAN", "program": "dft", "energy_above_hull_meV_per_atom": 0, "magnetic_order": "antiferromagnetic"}, "notes_on_the_results": {"notes": ["Holes: 22.1 mₑ in the ab plane and 320 along c, with a harmonic mean of 32.1. Their density-of-states mass, with all bands and valleys, is 14.0 mₑ. Two bands of one spin meet at the edge.", "HSE06 puts a band edge in another valley, so the masses may differ from these.", "The gap of these bands, 0.74 eV, is well under HSE06's, 1.74, but HSE06 can overstate the gaps of such compounds, so either may be the nearer.", "The magnetic cell is twice as large as the crystal's primitive cell. That folds the bands, so the next band can be the same one, brought from another wavevector.", "The remaining notes are on the crystal's structure and ground state.", "Without a U, the gap in r²SCAN of a compound with moments on an open d shell can be several times too narrow."]}, "run_times": {"this_property": ["r²SCAN single point with band energies, 13 runs (88 atoms, 32 k-points, spin-polarised): from 3.1 min (bands at 2 k-points) to 21 min (bands at 108 k-points) on 16 vCPUs (AMD EPYC), summing to 3.2 h.", "BoltzTraP2, band interpolation and Boltzmann transport (88 atoms, 68 bands, 368 irreducible k-points): 14 s on 4 vCPUs (AMD EPYC).", "Together these used 52 vCPU-hours."]}}